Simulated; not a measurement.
{"title": "A matched pair for the selective deposition of SiGe or Ge: GeH₄, with no inhibitor, on Cl-terminated SiGe and on SiO₂", "precursor": "GeH₄ [germane]", "series": ["Selective deposition: GeH₄ [germane], with no inhibitor, on two surfaces. The first is each member in turn, and the second is amorphous SiO₂ with 4.1 OH per nm²", "Selective deposition: each precursor, with no inhibitor, on two surfaces. The first is Si₀.₅Ge₀.₅(100)-(2×1), with one Cl on each dimer atom, and the second is amorphous SiO₂ with 4.1 OH per nm²"], "method": "Plane-wave PAW DFT, on periodic slabs. Learned potentials quenched any glass and proposed the poses and paths, and r²SCAN+rVV10 refined the lowest, so it gives the structures, bond lengths and charges. The other functionals' energies are single points on those structures, with hybrids only where the slab has a gap. A lower pose or path may exist, and only a few sorts of first reaction were searched.", "known_errors": "Such calculations failed our test of whether they predict a measured selectivity. A kinetic rule, which we fixed beforehand, turned their energies into a call of growth on one surface, on the other, or with no selectivity. It was right for 22 of 50 published cases (44%), where always saying “no selectivity” is right for 25. Of the 25 selective cases it got 6 and had 3 backwards, and it called 9 of the other 25 selective. Where all the functionals agreed it was right for 19 of 38. On 24 further cases it got 11, as does that same guess. This tests the slabs, the energies and that rule together, and says nothing of any one energy's accuracy. The simpler comparisons of rates that are given here weren't tested themselves, and neither they nor the methods' agreement should be read as a forecast of whether or where a film grows. Each surface is one small, ideal patch, which is taken to stay as it is. A rate is that of the most reactive site that was found, however scarce, so a face with few such sites can seem as reactive as one with many. Steps, grain boundaries, dirt, later reactions, the precursor's decomposition in the gas and the growth of nuclei are left out, so a ratio of first steps' rates isn't a film's selectivity. This method's transition states missed our check against measurements: r²SCAN+rVV10 put 18 of 19, mostly of small molecules on silicon and metals, lower against the gas than experiments do, and was off by 0.38 eV on average (76% of their mean size, or 3.7 decades in a rate at 250 °C), and rev-vdW-DF2 by 0.30 eV (59%). A second check judged r²SCAN+rVV10's mean errors by pass marks that we fixed beforehand. Its measurements are mostly of small molecules, and its desorptions mostly of weakly bound ones, near 200 K. The 55 free-energy barriers to desorption from metals were 22% off, mostly too high, which passes, but is no better than guessing one value for all (rev-vdW-DF2 was 30% off, mostly too low, and misses). Without Au and Ag r²SCAN+rVV10's error is 32%, which would miss. The 31 on bare oxides and graphite were 18% off, which passes (rev-vdW-DF2 was 29% off, and misses). The 20 prefactors of desorption were 1.5 decades off, mostly too high, which only just passes, but is no better than guessing one value for all. The 16 free-energy barriers to a first reaction on metals were 26% off, mostly too low, which misses (rev-vdW-DF2 was 26% off, mostly too low, and misses). The 14 free-energy barriers to a layer's decomposition on metals were 51% off, mostly too high, which misses, and is no better than guessing one value for all (rev-vdW-DF2 was 50% off, and misses). The worst was four times too high, in a perfect layer that left its fragments no free site, and 3 more layers gave no value. The 10 chances that a precursor reacts at a collision were 4.2 decades off, too high in 8, which misses, and is no better than guessing one value for all (rev-vdW-DF2 was 4.0 decades off, too high in 8, and misses). About half of those references are our estimates from the dose that saturates a face, whereas the calculation is for its best site. The 12 chances that H₂ or CH₄ reacts at a collision with a metal were 1.6 decades off, too high in 12, which passes (rev-vdW-DF2 was 1.0 decades off, too high in 10, and passes). The 43 full layers' densities were 27% off, which misses. On metals the outcome was right for 42 of 43 molecules that react on heating, and 18 of 27 that leave whole, which misses. Another 5 of its slowest cases hadn't ended. No rate was checked for a precursor of Mo, Ru or Hf, on a native oxide, or for any precursor on a layer. The SiO₂ slab isn't in its lowest form. The values here count from the slab as it was prepared, unless they say otherwise.", "definitions": "Energies are electronic ones, in eV, with no zero-point term. A binding energy, a top and a reaction energy count from the surface and the molecule apart, and are negative where they lie lower. A reaction's top is its highest saddle, or what stands in for one, and its products may lie higher still. Its barrier is that top above the whole molecule's bound state, as it's given. No barrier was searched between that state and the gas or a path's start, so the desorption barrier is taken as the binding's size. A reaction's values are those of the site where its path was followed, and its product may lie lower at another. A table of the fastest reaction's rates takes each method's own fastest at each temperature. A star marks what is bound to the surface, and ·H a molecule or ligand that has taken up a hydrogen.", "rates": {"about": "Rates are by transition-state theory, from each named method's energies on r²SCAN+rVV10's structures, with a value for each temperature. The spread is the range of the methods' logarithms. rev-vdW-DF2 and optB88-vdW are close kin, so their agreement shows little. Gases are ideal, with their translation, rigid rotation, symmetry number and spin. Calculated vibrations are r²SCAN+rVV10's harmonic ones, of the whole molecule and of the surface's light atoms that it engages. A small imaginary one counts as real, and any under 50 cm⁻¹ is raised to that. Estimated vibrations come from a rule of ours, which turns a gas's rigid motions into soft vibrations and is fitted to calculated ones, so their prefactors are only typical ones. On 919 calculated states, most of them outside that fit, it misses the free energy's thermal part by 12% on average (about 13-fold in a rate at 280 °C), and by far more with bulky ligands, so it's shifted to match a like calculated state where there is one. Every site is taken to cover 0.2 nm², to match the calculated one, to ignore its neighbours and to trap each molecule that strikes it while it's empty. Desorption follows from that by detailed balance. “At once” marks a constant over kT/h, about 10¹³ s⁻¹, where this theory fails and no spread is given. A reaction's rate is how fast an unreacted site is converted for good, if that were its only reaction. A product can fall back until its by-product leaves, or until a further step uses it up, which is assumed to take a second. Only the time that a site spends unreacted is counted, so a rate can exceed that step's. The rate includes the wait for a molecule, so it can't exceed the collisions, and methods that all reach that limit may still differ on the barrier. Tunnelling, other conformers and a weakly bound molecule's free gliding are left out, so the spread isn't the whole error. These are single steps on an ideal face, and not rates of growth.", "celsius": [400, 500, 600], "pressures_Pa": {"precursor": 10}}, "surfaces": {"Cl-terminated SiGe": {"is": "Si₀.₅Ge₀.₅(100)-(2×1), with one Cl on each dimer atom", "note": "The alloy is one random arrangement, with each layer half Ge and every dimer Si–Ge, whereas Ge gathers at a real face.", "slab's_band_edges_from_the_vacuum_eV": {"r²SCAN+rVV10": {"highest_filled": -6.31, "lowest_empty": -4.83}, "HSE06-D3(BJ)": {"highest_filled": -6.61, "lowest_empty": -4.71}}}, "SiO₂": {"is": "amorphous SiO₂ with 4.1 OH per nm²", "note": "This is one patch of 1.5 nm² of one glass, whose sites differ from each other and from other patches'. It has strained small rings, and hollows about 5 Å deep.", "its_form_here": "These are the values of another form of the surface, 0.02 eV below the prepared one in r²SCAN+rVV10, to which it relaxed once a molecule was taken off.", "slab's_band_edges_from_the_vacuum_eV": {"r²SCAN+rVV10": {"highest_filled": -7.92, "lowest_empty": -1.73}, "HSE06-D3(BJ)": {"highest_filled": -8.86, "lowest_empty": -1.55}}}}, "precursor_on_the_clean_surfaces": {"Cl-terminated SiGe": {"cell": "1.22 nm², 80 atoms before the gas, 2×2 k-points and 510 eV", "whole_molecule": {"held_by": "no bond or hydrogen bond, going by distances", "shortest_distances_Å": {"its Ge to the face's Cl": 3.67}, "binding_energy_eV": {"r²SCAN+rVV10": -0.14, "rev-vdW-DF2": -0.13, "optB88-vdW": -0.2, "HSE06-D3(BJ)": -0.19, "ωB97M-V": -0.16, "spread": "0.07 eV (50%)"}, "vibrations": "calculated", "desorption": {"log10_prefactor_per_second_at_500_C": 12.9, "log10_rate_constant_per_second": {"r²SCAN+rVV10": [13.0, 13.0, 13.0], "rev-vdW-DF2": [13.1, 13.1, 13.0], "optB88-vdW": [12.6, 12.7, 12.7], "HSE06-D3(BJ)": [12.7, 12.7, 12.7], "ωB97M-V": [12.9, 12.9, 12.9], "spread": [0.5, 0.4, 0.3]}}}, "fastest_reaction_by_r²SCAN+rVV10_at_500_C": {"equation": "Cl* + GeH₄ → H* + GeH₃Cl", "sort": "a swap of its H for the face's Cl", "lengths_at_its_top_Å": {"Ge–H, parting": 1.82, "Ge–Cl, forming": 2.64, "H–Ge, forming": 1.63}, "barrier_eV": {"r²SCAN+rVV10": 1.4, "rev-vdW-DF2": 1.28, "optB88-vdW": 1.28, "HSE06-D3(BJ)": 1.35, "spread": "0.12 eV (9%)"}, "top_eV": {"r²SCAN+rVV10": 1.26, "rev-vdW-DF2": 1.14, "optB88-vdW": 1.08, "HSE06-D3(BJ)": 1.16, "spread": "0.18 eV (14%)"}, "reaction_energy_with_the_by_product_in_the_gas_eV": {"r²SCAN+rVV10": 0.05, "rev-vdW-DF2": 0.07, "optB88-vdW": 0.11, "HSE06-D3(BJ)": 0.07, "spread": "0.06 eV"}, "desorption_barrier_of_the_by_product_eV": {"r²SCAN+rVV10": 0.18, "rev-vdW-DF2": 0.16, "optB88-vdW": 0.25, "HSE06-D3(BJ)": 0.24, "spread": "0.09 eV (50%)"}, "vibrations": "calculated", "log10_prefactor_per_second_at_500_C": 11.0}, "log10_rate_of_the_fastest_reaction_per_site_per_second": {"r²SCAN+rVV10": [-7.9, -6.6, -5.6], "rev-vdW-DF2": [-7.0, -5.8, -4.9], "optB88-vdW": [-6.6, -5.4, -4.5], "HSE06-D3(BJ)": [-7.1, -5.9, -5.0], "spread": [1.3, 1.2, 1.1]}, "other_reactions": [{"equation": "GeH₄ → GeH₃* + H*", "r²SCAN+rVV10": {"top_eV": 1.65, "reaction_energy_eV": 0.32}, "notes_on_the_results": {"doubts": ["At 500 °C its product mostly falls back."]}}]}, "SiO₂": {"cell": "1.45 nm², 101 atoms before the gas, 1×1 k-points and 540 eV", "whole_molecule": {"held_by": "no bond or hydrogen bond, going by distances", "shortest_distances_Å": {"its Ge to the face's O": 3.25}, "bader_charge_of_the_bound_molecule_e": 0.02, "binding_energy_eV": {"r²SCAN+rVV10": -0.32, "rev-vdW-DF2": -0.29, "optB88-vdW": -0.42, "HSE06-D3(BJ)": -0.41, "ωB97M-V": -0.36, "spread": "0.13 eV (41%)"}, "vibrations": "calculated", "desorption": {"log10_prefactor_per_second_at_500_C": 13.8, "log10_rate_constant_per_second": {"r²SCAN+rVV10": [12.7, 12.8, 12.9], "rev-vdW-DF2": [12.9, 13.0, 13.1], "optB88-vdW": [11.9, 12.1, 12.3], "HSE06-D3(BJ)": [12.0, 12.2, 12.4], "ωB97M-V": [12.3, 12.5, 12.7], "spread": [1.0, 0.9, 0.8]}}}, "fastest_reaction_by_r²SCAN+rVV10_at_500_C": {"equation": "O–H* + GeH₄ → O–GeH₃* + H₂", "sort": "exchange of its H with the face's O–H", "lengths_at_its_top_Å": {"O–H, parting": 1.84, "Ge–H, parting": 2.18, "H–H, forming": 0.78, "Ge–O, forming": 2.75}, "barrier_eV": {"r²SCAN+rVV10": 1.7, "rev-vdW-DF2": 1.58, "optB88-vdW": 1.61, "HSE06-D3(BJ)": 1.82, "ωB97M-V": 1.8, "spread": "0.24 eV (14%)"}, "top_eV": {"r²SCAN+rVV10": 1.38, "rev-vdW-DF2": 1.29, "optB88-vdW": 1.19, "HSE06-D3(BJ)": 1.41, "ωB97M-V": 1.44, "spread": "0.25 eV (18%)"}, "reaction_energy_with_the_by_product_in_the_gas_eV": {"r²SCAN+rVV10": -0.23, "rev-vdW-DF2": -0.19, "optB88-vdW": -0.32, "HSE06-D3(BJ)": -0.18, "ωB97M-V": -0.24, "spread": "0.14 eV (61%)"}, "desorption_barrier_of_the_by_product_eV": {"r²SCAN+rVV10": 0.06, "rev-vdW-DF2": 0.05, "optB88-vdW": 0.08, "HSE06-D3(BJ)": 0.07, "ωB97M-V": 0.07, "spread": "0.03 eV"}, "vibrations": "calculated", "log10_prefactor_per_second_at_500_C": 11.3}, "log10_rate_of_the_fastest_reaction_per_site_per_second": {"r²SCAN+rVV10": [-9.4, -8.0, -6.9], "rev-vdW-DF2": [-8.7, -7.4, -6.3], "optB88-vdW": [-7.9, -6.7, -5.7], "HSE06-D3(BJ)": [-9.6, -8.2, -7.0], "ωB97M-V": [-9.8, -8.3, -7.2], "spread": [1.9, 1.6, 1.5]}, "other_reactions": [{"equation": "GeH₄ → GeH₃* + H*, with the H going to the face's O, opening one of the face's Si–O bonds", "r²SCAN+rVV10": {"top_eV": 2.11, "reaction_energy_eV": 0.47}, "notes_on_the_results": {"doubts": ["At 500 °C its product mostly falls back."]}}]}}, "comparison": {"about": "These are calculated steps on ideal slabs, and no forecast of whether or where a film grows, even where the methods agree. A rule that we built on such steps called 22 of 50 published cases of selective deposition rightly (44%), where always saying “no selectivity” gets 25. What follows comes from the same states as the rates above. The precursor's uptake is how often an empty site gains it for at least a second. Where the bound molecule stays that long, every collision is assumed to count, less any that a calculated saddle before that state turns back. Otherwise it's the collisions times the chance of its likeliest reaction that leaves its central atom there. It has a range where a product can fall back or carry that atom off, or where the whole molecule, if it ignored its neighbours, would fill most sites but leaves within a second, as the further step that uses that state up takes a second or no time. Where r²SCAN+rVV10 has a by-product leave within that second, its calculated exit is the further step, and gives no range.", "log10_of_the_precursor's_uptake_on_Cl-terminated SiGe_over_that_on_SiO₂": {"r²SCAN+rVV10": ["-5.3 to 1.5", "-6.3 to 1.4", "-7.2 to 1.3"], "rev-vdW-DF2": ["-6.3 to 1.7", "-7.3 to 1.5", "-8.0 to 1.4"], "optB88-vdW": ["-6.5 to 1.3", "-7.4 to 1.2", "-8.2 to 1.2"], "HSE06-D3(BJ)": ["-4.1 to 2.4", "-5.3 to 2.2", "-6.2 to 2.0"], "spread": [2.4, 2.1, 2.0]}, "at_500_C": "By r²SCAN+rVV10, on Cl-terminated SiGe the precursor is taken up by reacting (GeH₄ → GeH₃* + H*), at under 10^-10 s⁻¹, or at about 10^-7 s⁻¹ if the product of another path (Cl* + GeH₄ → H* + GeH₃Cl), which can fall back or desorb, is used up at once. On SiO₂ the precursor is taken up by reacting (O–H* + GeH₄ → O–GeH₃* + H₂), at about 10^-8 s⁻¹. Its calculated uptake is left undecided between the two by all 4 methods. It's under 10^-4 s⁻¹ on both by all 4 methods."}, "run_times": {"about": "Measured hours of all the calculations that this pair draws on, most of which other records share. A card is a GPU.", "programs": ["dft", "dft", "PET-MAD-S 1.6.0", "simple-dftd3 1.7"], "r²SCAN+rVV10": {"core_hours": 101.96}, "rev-vdW-DF2": {"core_hours": 7.09}, "optB88-vdW": {"core_hours": 10.22}, "HSE06-D3(BJ)": {"core_hours": 36.05}, "ωB97M-V": {"core_hours": 134.59, "card_hours": 0.01}, "searches, and other runs": {"core_hours": 66.27, "card_hours": 0.08}}}